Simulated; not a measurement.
{"formula": "BiV3O9", "space_group": "C222_1", "property": "Seebeck coefficient against doping and temperature", "of": {"carriers": "electrons"}, "method": {"name": "Boltzmann equation at a constant relaxation time, on r²SCAN's bands with spin–orbit coupling", "program": "The DFT code and BoltzTraP2 26.3.1", "known_error": "In our only tests with gaps over 1 eV in r²SCAN, on three oxides and TiCoSb, whose gaps reach 2.2 eV, it fell short of all 14 measured coefficients, typically by a third."}, "notes": ["BoltzTraP2 interpolated the bands from 54 k-points that symmetry leaves distinct, and misses further points near the edges by about 2 meV.", "Each mass is that of one parabolic band with as many electrons and the same conductivity or Seebeck coefficient.", "The values without an axis are for grains of all orientations side by side.", "While one sign of carrier conducts, the coefficient depends on how the relaxation time changes with energy, and not on its length. The second set of values has scattering in proportion to the density of states, which in doped crystals missed measurements by more, nearly always falling short, and sometimes had the wrong sign.", "The highest power factor is sought among the dopings of 10¹⁷ to 10²¹ per cm³ that give the coefficient the carriers' own sign, and leave the Fermi level within 0.5 eV of the gap.", "Doping only moves the Fermi level in the static crystal's bands, which is crude at 10²¹ per cm³. Phonon drag and polarons are left out, and whether the crystal can be so doped or so heated isn't calculated.", "The remaining notes are on the crystal's structure and ground state.", "With spin–orbit coupling a gap in r²SCAN is usually too narrow, so it needn't be nearer the real one than the gap without."], "caution": "Some of these results are doubtful; see the notes after them.", "structure": {"cell": {"a": 8.997, "b": 11.779, "c": 7.521}, "sites": [["Bi", "4a", 0.1235, 0, 0], ["V", "4a", 0.7429, 0, 0], ["V", "8c", 0.0279, 0.3239, 0.468], ["O", "4b", 0, 0.3719, 0.25], ["O", "8c", 0.0147, 0.186, 0.4767], ["O", "8c", 0.1265, 0.3884, 0.9262], ["O", "8c", 0.1513, 0.0259, 0.6783], ["O", "8c", 0.1939, 0.3729, 0.5366]], "relaxed_in": "r²SCAN", "starting_structure": "a calculated one from the Alexandria database"}, "values": {"net_doping_per_cm3": [1e+18, 1e+19, 1e+20, 1e+21], "seebeck_coefficient_microvolt_per_K": {"300 K": [-715, -517, -319, -121], "600 K": [-759, -561, -362, -160], "900 K": [-783, -585, -386, -185]}, "seebeck_coefficient_with_scattering_by_density_of_states_microvolt_per_K": {"300 K": [-681, -483, -288, -116], "600 K": [-752, -554, -356, -159], "900 K": [-780, -582, -383, -183]}, "seebeck_coefficient_by_axis_microvolt_per_K": {"a": {"300 K": [-705, -506, -309, -118], "600 K": [-770, -572, -373, -178], "900 K": [-805, -607, -408, -211]}, "b": {"300 K": [-680, -482, -284, -95], "600 K": [-744, -546, -348, -152], "900 K": [-777, -579, -380, -182]}, "c": {"300 K": [-726, -528, -329, -126], "600 K": [-761, -563, -364, -160], "900 K": [-782, -583, -384, -182]}}, "conductivity_over_relaxation_time_1e18_per_ohm_m_s": {"300 K": [0.0032, 0.032, 0.32, 2.7], "600 K": [0.0021, 0.021, 0.21, 1.9], "900 K": [0.0016, 0.016, 0.15, 1.4]}, "conductivity_over_relaxation_time_by_axis_1e18_per_ohm_m_s": {"a": {"300 K": [0.00088, 0.0088, 0.086, 0.67], "600 K": [0.00058, 0.0058, 0.057, 0.51], "900 K": [0.00046, 0.0046, 0.046, 0.42]}, "b": {"300 K": [0.0019, 0.019, 0.18, 1.2], "600 K": [0.001, 0.01, 0.099, 0.82], "900 K": [0.00071, 0.0071, 0.07, 0.61]}, "c": {"300 K": [0.0069, 0.069, 0.69, 6.1], "600 K": [0.0048, 0.048, 0.48, 4.2], "900 K": [0.0035, 0.035, 0.35, 3.1]}}, "fermi_level_above_the_conduction_band_bottom_eV": {"300 K": [-0.16, -0.1, -0.04, 0.03], "600 K": [-0.37, -0.25, -0.13, 0.0], "900 K": [-0.6, -0.42, -0.24, -0.05]}, "conductivity_mass_in_electron_masses": {"300 K": [8.7, 8.7, 8.9, 11], "600 K": [13, 13, 13, 15], "900 K": [18, 18, 18, 20]}, "seebeck_mass_in_electron_masses": {"300 K": [5.6, 5.6, 5.5, 4.5], "600 K": [3.9, 3.9, 3.9, 3.4], "900 K": [3.1, 3.1, 3.1, 2.8]}, "highest_power_factor_over_relaxation_time_1e10_W_per_m_K2_s": {"300 K": 4.8, "600 K": 5.0, "900 K": 4.7}, "doping_at_that_power_factor_per_cm3": {"300 K": 5e+20, "600 K": 7e+20, "900 K": 9e+20}, "seebeck_coefficient_at_that_power_factor_microvolt_per_K": {"300 K": -187, "600 K": -198, "900 K": -198}, "gap_of_these_bands_eV": 2.74}, "ground_state": {"method": "r²SCAN", "program": "dft", "energy_above_hull_meV_per_atom": 45, "magnetic_order": "none"}, "notes_on_the_results": {"notes": ["The electrons are so heavy that they may hop rather than move in bands, which the calculation assumes.", "The bands have a gap of 2.74 eV, against a gap of 2.87 eV without spin–orbit coupling.", "Within 0.3 eV of their bottom, the conduction bands have minima at the zone-boundary point k = (0, 1, 0.5) (one valley), at the zone-boundary point k = (0, 1, 0) (one valley, in one spin–orbit branch, 0.09 eV higher), at the zone-boundary point k = (0, 1, 0.5) (one valley, in one spin–orbit branch, 0.13 eV higher), at the zone-boundary point k = (0, 1, 0.5) (one valley, in one spin–orbit branch, 0.16 eV higher) and further off at other points. Here k is in the reciprocal axes of the conventional cell. Valleys with a barrier of under 15 meV between them count as one. Where the coupling parts the spins, a valley that is named for a point may lie beside it.", "The remaining notes are on the crystal's structure and ground state.", "Without spin–orbit coupling, a wide gap in r²SCAN of an oxide of Bi is typically within about 10% of the measured edge of absorption."]}, "run_times": {"this_property": ["r²SCAN+SOC single point with band energies, 2 runs (26 atoms, 3×3×3 k-mesh): 25 s (bands at 27 k-points) and 81 s (bands at 67 k-points) on 16 vCPUs (AMD EPYC).", "BoltzTraP2, band interpolation and Boltzmann transport (26 atoms, 48 bands, 54 irreducible k-points): 12 s on 4 vCPUs (AMD EPYC).", "BoltzTraP2, band interpolation and search for valleys (26 atoms, 48 bands, 54 irreducible k-points): 3 s on 4 vCPUs (AMD EPYC).", "Together these used 29 vCPU-minutes."]}}